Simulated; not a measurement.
{"formula": "YCo2P2", "space_group": "P4/nmm", "property": "magnetocrystalline anisotropy and orbital moments", "method": {"name": "r²SCAN with spin–orbit coupling, in the projected form, by second variation, summed by tetrahedra", "program": "dft", "known_error": "On 20 ferromagnetic metals in our tests, given their measured structures and orders, it had the measured easy direction for 16 and the anisotropy constant within a factor of two for 10, but another order can reverse its sign. r²SCAN has no unique form for spins that can tilt. On 60 random magnets with small cells, in the DFT code but with smearing, older PAW data and coarser k-meshes, the spin–orbit part in its multicollinear form, which we trust less, differed from the projected form's by a median of 21%, and had the other sign for 6. In the projected form, second variation came within 10% of self-consistent runs for 56 of the 58 of those that had both."}, "notes": ["The anisotropy is for 0 K, and includes the dipolar energy. We haven't tested the orbital moments against measurements.", "An element's sites are numbered as they come in the structure.", "The remaining notes are on the crystal's structure and ground state.", "r²SCAN puts the magnetic metals Cr, Fe and Co too low in energy beside many of their compounds, so one that has been made can seem unstable, most of all where that element is among its competing phases.", "r²SCAN can give a metal moments that are too large, or that the real one lacks, and can choose the wrong order."], "caution": "The crystal's structure or ground state is in some doubt; see the notes after the results.", "structure": {"origin_choice": 2, "cell": {"a": 3.912, "c": 8.975}, "sites": [["Y", "2c", 0.25, 0.25, 0.2556], ["Co", "2a", 0.75, 0.25, 0], ["Co", "2c", 0.25, 0.25, 0.6132], ["P", "2b", 0.75, 0.25, 0.5], ["P", "2c", 0.25, 0.25, 0.8674]], "relaxed_in": "r²SCAN", "starting_structure": "a calculated one from the Alexandria database"}, "values": {"anisotropy_constant_MJ_per_m3": -0.42, "anisotropy_energy_meV_per_magnetic_atom": -0.18, "easy_plane_at_right_angles_to": "c", "direction_is_clear_of_the_k_point_error": true, "spin_magnetisation_T": 0.12, "orbital_moments_μB": {"spins along c": {"Co1": 0.028}, "spins along a": {"Co1": 0.022}}}, "ground_state": {"method": "r²SCAN", "program": "dft", "energy_above_hull_meV_per_atom": 43, "magnetic_order": "ferromagnetic", "kind_of_order_is_decided_in_this_method": false}, "notes_on_the_results": {"notes": ["Spin–orbit coupling is added to the collinear state by second variation. In r²SCAN the spin moments within atomic spheres are Co1 0.78, Co2 −0.03 μB.", "The spins lie in the plane at right angles to c. Along c they cost 0.179 meV per magnetic atom more, so K = −0.42 MJ/m³, to within about 0.02 from the k-points and how they are summed.", "In meV per magnetic atom, the energy along a less that along c is made of −0.165 from spin–orbit coupling in second variation with smearing, −0.009 from removing the smearing and −0.006 from the dipolar fields between the atoms (without a sample's shape). Half the change in each element's spin–orbit energy is Y −0.011, Co −0.158, P +0.008. That splits what two elements cause together equally between them, and would add up to the first part if second order were exact.", "Orbital moments are means over a site's atoms, projected on orthogonalised (Löwdin) atomic orbitals, in second variation, and positive where parallel to the atom's spin.", "The anisotropy field 2|K|/M would be 8.9 T, but no field, magnetic hardness or energy product is given as a value where μ₀M is under 0.2 T.", "The dipolar part is summed over the spin density of the run without spin–orbit coupling. It leaves out each atom's field on itself, taking an atom to be all the points that lie nearest to it.", "In its projected form, r²SCAN sees the spin density only along the direction that is being tested, so a tilt of the spins away from that direction has no exchange field.", "The finest k-mesh has 3,456 points. The directions' energies are summed on it by tetrahedra, which have no smearing but converge more slowly with the k-mesh. The density, the spin and orbital moments and the elements' shares have a Gaussian smearing of 0.1 eV. The PAW data and the cutoff, of 561 eV, are the defaults of the DFT code.", "The remaining notes are on the crystal's structure and ground state.", "The crystal lies 43 meV per atom above another structure of this formula, one built by analogy with a form of SmCo₂P₂, in space group I4/mmm.", "The magnetic order is undecided, since the lowest states are too close to rank with confidence."]}, "run_times": {"this_property": ["r²SCAN single point (10 atoms, 432 k-points, spin-polarised): 45 s on 4 vCPUs (Intel Xeon).", "NumPy and SciPy, dipolar sum over the spin density: 10 s on 4 vCPUs (Intel Xeon).", "r²SCAN single point with force-theorem magnetic anisotropy, continued from the converged state (10 atoms, 432 k-points, 3,456-point k-mesh for the non-self-consistent bands, spin-polarised): 6.3 min on 4 vCPUs (Intel Xeon).", "Together these used 29 vCPU-minutes."]}}